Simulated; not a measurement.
{"defect": "a vacancy of O", "place": "1.4 Å into the amorphous SiO₂ from interface 4, the lower (001) face of Si under SiO₂", "stack": "Al₂O₃/SiO₂ on Si(001)", "series": ["the O vacancy in a stack of Al₂O₃/SiO₂ on Si(001), by its depth at interface 4, the lower (001) face of Si under SiO₂"], "model": "The clean cell has 283 atoms and is 10.9 × 10.9 Å in the plane. It repeats 16 Å of Si, 5 Å of amorphous SiO₂, 10 Å of amorphous Al₂O₃ and 5 Å of amorphous SiO₂, with no vacuum. The cell is a periodic stack of 16 Å of Si(001), at its own r²SCAN lattice in the plane, and 10 Å of amorphous Al₂O₃, of about 3.2 g/cm³, with 5 Å of amorphous SiO₂ between them on each side. The channel's two faces have 24 Si–O and 4 Si–H bonds, and 2 Si–Si between their own atoms. The film has just enough oxygen to close every shell. The learned potentials NEP89 and PET-MAD melted the film and cooled it over about 160 ps, with restraints that kept the faces' chosen bonds, the layers and a small dipole, and kept it from crystallising. It was chosen from several such quenches for a clean gap and a weak field in the channel, in r²SCAN. r²SCAN made and undid 12 defects in it, to let it settle, and relaxed its atoms and its period. A real interface has many local structures, and this is only one model.", "method": "Plane-wave PAW DFT in our DFT code, with waves that fade out about a cutoff of 510 eV and end at 561, the one k-point (¼, ¼, ¼) and 0.01 eV of Gaussian smearing. The meta-GGA r²SCAN and the screened hybrid HSE06 each relaxed all the atoms, at a fixed lattice. The learned potential PET-MAD, which knows no charge, relaxed 48 starts near this site and proposed 17 forms. Rough neutral single points, and then the relaxed states' orbitals, suggested which charges could be stable with the Fermi level between about -1.6 and 2.7 eV on HSE06's scale below. No charge past ±4 was tried, nor past ±2 in a cell that differs from the clean one only by an O atom or an added H. r²SCAN relaxed the likeliest forms, and some that were built by rule, with the charge +2, +1, 0, −1 or −2. In each charge that it held, it also relaxed any new form among the lowest two that another learned potential found from those forms and 32 or more distortions. That search had two rounds, whose starts and forms are counted together, repeats included. The second had more and other distortions, and handed up to twice as many forms to r²SCAN. HSE06 relaxed the lowest of them and further starts, with the charge +2, +1, 0, −1 or −2. Each charge's lowest state was then solved again, in every functional, with a free spin and a search for lower electronic states. A charge counts only if it stays at the defect. Its periodic images are removed by this study's own solution of Komsa and Pasquarello's model, with a Gaussian charge and a fitted dipole between layers of calculated permittivity, lined up at the far atoms. As a check, HSE06 relaxed each state again in a cell of twice the area, without that search. A layer's band edges are calculated apart, in the same functional on a k-mesh, and lined up by the potential at its inner atoms. They are the bulk material's, and lack a thin layer's confinement, though a monolayer's are those of the lone sheet. A crystal's have r²SCAN's shift from spin–orbit coupling, which nothing else has, and a glass's lie in the tails of its bands. No energy has vibrations or temperature.", "known_errors": "Against 10 measured levels of dangling bonds at Si and SiC under SiO₂, HSE06 was 0.58 eV off on average (28% of the gap). That failed our check, as it did no better between like cases than predicting no change. On Si its +1/0 levels were on average 0.31 eV too low (28%), and its 0/−1 levels 0.13 eV too high (12%). On SiC those of a C adatom over a second-layer C, which may not be the measured centre, were 2.01 eV too high (62%). Against 46 measured levels of main-group defects in bulk crystals, placed in the middle of such stacks' channels, HSE06 gave a value for 43, and was 0.13 eV off on average (7% of the gap). That missed our marks, but beat predicting no change between like cases. Against 24 measured levels of transition metals placed likewise, HSE06 was 0.18 eV off on average (13% of the gap). That passed our check. Against 9 measured levels in insulators, which are less surely assigned, HSE06 gave a value for 7, and was 0.54 eV off on average (8% of the insulator's calculated gap), mostly too low. That missed our marks, but beat predicting no change between like cases. Against 36 measured valence offsets at insulators, HSE06 was 0.73 eV off on average (36% of their size), mostly too low. That missed our marks, but beat predicting no change between like cases. HSE06's isotropic hyperfine couplings were a median of 22% from 9 measured ones. That missed our marks, but beat predicting no change between like cases. This stack's HSE06 barrier for holes from Si into amorphous SiO₂, as a mean over its interfaces, is 0.74 eV (17%) under the median of 4 laboratories' measurements. This stack's HSE06 barrier for electrons from the valence edge of Si into amorphous SiO₂, as a mean over its interfaces, is 0.49 eV (12%) under the median of 2 laboratories' measurements. A 4×4 k-mesh moved r²SCAN's formation energies of seven defects by up to 0.03 eV (about 1%) in a stack on Si that is 12 Å wide, and a Si vacancy's by 0.18 eV (about 5%) in one of 11 Å. The search for forms had one round unless the method says two, and it can miss a lower one, above all in a glass. After one round, a harder search put some charge over 0.1 eV lower in r²SCAN in 18 of 70 random defects, by 0.55 eV on average (19% of those formation energies) and up to 1.3. After two, a third round did so in 8 of 50 others, by 0.47 eV on average (23% of those formation energies) and up to 1.0. A state with fewer than two unpaired electrons had our DFT code's light search for lower electronic states, and its standard one lowered none of 180 such states. In 139 defects, VASP's r²SCAN levels on the same structures differed by 0.02 eV on average (0.8% of the first layer's HSE06 gap).", "notes": ["In HSE06's charge +2 the stack has rebonded well beyond the defect, and an atom over 5 Å away has moved by over 1 Å. Its energy and levels include that rearrangement.", "The defect may have further levels in its own layer's wider gap, since a charge whose orbital lies in the bands of Si can't be kept on it here.", "At a level outside the gap of Si, one of the two charges would in time give its carrier to those bands. It stays at the defect here, since this thin cell's gap is wider or its own atoms hold it."], "conventions": "Edges, levels and orbitals count from each functional's own valence edge of Si, where that layer comes nearest to the defect. A formation energy has the Fermi level there, and exchanges atoms with O₂ molecules. Atoms keep their numbers in the clean stack. The near atoms' places count from the defect's centre, with z across the layers. Each is at its periodic image nearest that, so a bond may cross the cell's edge. An IAO charge is an atom's charge in our DFT code's intrinsic atomic orbitals. A distortion includes any shift of whole layers against each other, which so small a cell can exaggerate.", "the_site_in_the_clean_stack_in_HSE06": {"atoms": [{"atom": "O117", "bonds_angstrom": ["Si 1.631", "Si 1.662"], "bond_angles_degrees": [148.3], "iao_charge": -0.89}], "distances_between_its_neighbours_angstrom": [3.17]}, "band_edges_eV": {"HSE06": {"Si": {"valence": 0.0, "conduction": 1.13}, "amorphous Al₂O₃": {"valence": -3.17, "conduction": 2.27}, "amorphous SiO₂": {"valence": -3.65, "conduction": 3.82}}, "HISS": {"Si": {"valence": 0.0, "conduction": 1.41}, "amorphous Al₂O₃": {"valence": -3.65, "conduction": 2.86}, "amorphous SiO₂": {"valence": -4.16, "conduction": 4.39}}, "TASK": {"Si": {"valence": 0.0, "conduction": 1.0}, "amorphous Al₂O₃": {"valence": -2.86, "conduction": 3.26}, "amorphous SiO₂": {"valence": -3.41, "conduction": 5.08}}, "r²SCAN": {"Si": {"valence": 0.0, "conduction": 0.76}, "amorphous Al₂O₃": {"valence": -2.57, "conduction": 1.8}, "amorphous SiO₂": {"valence": -3.05, "conduction": 3.31}}, "G₀W₀ from HSE06, in the bulk crystal, on HSE06's scale, with no like correction to the defect's levels": {"known_error": "G₀W₀'s edges aren't shown to be better than the hybrids'. It has no vertex terms or vibrations, its gap of Si is 1.41 eV, or 26% over the 1.12 measured at room temperature, and a start from r²SCAN made seven crystals' gaps 6 to 15% narrower.", "Si": {"valence": -0.55, "conduction": 0.86}}}, "lowest held charges as the Fermi level rises through the gap of Si": {"HSE06": ["0"], "HISS": ["+2", "0"], "TASK": ["0"], "r²SCAN": ["0"]}, "charge_transition_levels": [{"charges": "+2/+1", "eV": {"HSE06": 0.24, "HISS": 0.37, "TASK": 0.09, "r²SCAN": -0.1}, "against Si": {"in the gap": ["HSE06", "HISS", "TASK"], "under the valence edge": ["r²SCAN"]}, "in_HSE06": {"both_charges_can_be_the_lowest": false, "mass_weighted_distortion_angstrom_root_u": 22.0, "note": "The two charges differ in their bonds, so the distortion and any relaxation energy include that rebonding, which may have a barrier.", "from the edges of Si, eV": {"over_valence": 0.24, "under_conduction": 0.89}, "from the edges of amorphous Al₂O₃, eV": {"over_valence": 3.4, "under_conduction": 2.03}, "from the edges of amorphous SiO₂, eV": {"over_valence": 3.89, "under_conduction": 3.58}, "at the fixed atoms of charge +2": {"vertical_level_eV": 0.72, "relaxation_energy_eV": 0.48}, "eV in a cell of twice the area": 0.4}}, {"charges": "+2/0", "eV": {"HSE06": -0.16, "HISS": 0.09, "TASK": -0.65, "r²SCAN": -0.44}, "against Si": {"under the valence edge": ["HSE06", "TASK", "r²SCAN"], "in the gap": ["HISS"]}, "in_HSE06": {"both_charges_can_be_the_lowest": true, "mass_weighted_distortion_angstrom_root_u": 25.4, "note": "The two charges differ in their bonds, so the distortion and any relaxation energy include that rebonding, which may have a barrier.", "from the edges of Si, eV": {"over_valence": -0.16, "under_conduction": 1.28}, "from the edges of amorphous Al₂O₃, eV": {"over_valence": 3.01, "under_conduction": 2.43}, "from the edges of amorphous SiO₂, eV": {"over_valence": 3.5, "under_conduction": 3.98}, "eV in a cell of twice the area": -0.08}}, {"charges": "+1/0", "eV": {"HSE06": -0.55, "HISS": -0.19, "TASK": -1.4, "r²SCAN": -0.78}, "against Si": {"under the valence edge": ["HSE06", "HISS", "TASK", "r²SCAN"]}, "in_HSE06": {"both_charges_can_be_the_lowest": false, "mass_weighted_distortion_angstrom_root_u": 12.2, "that without the shift of the whole Si against the rest": 8.9, "from the edges of Si, eV": {"over_valence": -0.55, "under_conduction": 1.68}, "from the edges of amorphous Al₂O₃, eV": {"over_valence": 2.62, "under_conduction": 2.82}, "from the edges of amorphous SiO₂, eV": {"over_valence": 3.1, "under_conduction": 4.37}, "at the fixed atoms of charge +1": {"vertical_level_eV": 0.67, "relaxation_energy_eV": 1.22}, "eV in a cell of twice the area": -0.56}}, {"charges": "0/−1", "eV": {"HSE06": 1.51, "HISS": 1.75, "TASK": 1.66, "r²SCAN": 1.15}, "against Si": {"over the conduction edge": ["HSE06", "HISS", "TASK", "r²SCAN"]}, "in_HSE06": {"both_charges_can_be_the_lowest": true, "mass_weighted_distortion_angstrom_root_u": 4.5, "that without the shift of the whole Si against the rest": 3.4, "from the edges of Si, eV": {"over_valence": 1.51, "under_conduction": -0.39}, "from the edges of amorphous Al₂O₃, eV": {"over_valence": 4.68, "under_conduction": 0.76}, "from the edges of amorphous SiO₂, eV": {"over_valence": 5.17, "under_conduction": 2.3}, "at the fixed atoms of charge −1": {"vertical_level_eV": 1.02, "relaxation_energy_eV": 0.49}, "eV in a cell of twice the area": 1.54}}], "U = E(q+1) + E(q−1) − 2E(q), in eV, by q": {"+1": {"HSE06": -0.79, "HISS": -0.56, "TASK": -1.49, "r²SCAN": -0.68}, "0": {"HSE06": 2.07, "HISS": 1.94, "TASK": 3.06, "r²SCAN": 1.93}}, "charge_states": [{"charge": "+2", "formation_energy_eV": {"HSE06": 6.19, "HISS": 6.18, "r²SCAN": 6.85}, "in_HSE06": {"net_spin_moment_mu_B": 0, "atoms": [{"atom": "Si179", "bonds_angstrom": {"O239": 1.556, "O223": 1.594, "O159": 1.616, "O276": 1.737}, "bond_angles_degrees": [102.8, 107.9, 108.1, 110.0, 113.0, 115.2], "iao_charge": 1.85, "iao_charge_in_the_clean_stack": 1.84}, {"atom": "Si7", "bonds_angstrom": {"O110": 1.603, "Si15": 2.281, "Si16": 2.301}, "bond_angles_degrees": [114.2, 114.4, 125.5], "iao_charge": 0.84, "iao_charge_in_the_clean_stack": 1.1}, {"atom": "Al163", "bonds_angstrom": {"O121": 1.721, "O247": 1.738, "O156": 1.767, "O248": 1.851}, "bond_angles_degrees": [90.6, 95.8, 101.6, 104.1, 131.3, 140.3], "iao_charge": 1.38, "iao_charge_in_the_clean_stack": 1.34}, {"atom": "O177", "bonds_angstrom": {"Si128": 1.631, "Al242": 1.766}, "bond_angles_degrees": [130.5], "iao_charge": -0.92, "iao_charge_in_the_clean_stack": -0.89}, {"atom": "Al187", "bonds_angstrom": {"O226": 1.752, "O183": 1.783, "O220": 1.865, "O211": 1.879}, "bond_angles_degrees": [90.8, 92.1, 96.8, 100.1, 134.2, 153.2], "iao_charge": 1.37, "iao_charge_in_the_clean_stack": 1.32}, {"atom": "O248", "bonds_angstrom": {"Si133": 1.665, "Al163": 1.851, "Al249": 2.02}, "bond_angles_degrees": [95.3, 124.8, 131.1], "iao_charge": -0.89, "iao_charge_in_the_clean_stack": -0.88}, {"atom": "Al201", "bonds_angstrom": {"O278": 1.693, "O202": 1.75, "O122": 1.765, "O259": 1.77}, "bond_angles_degrees": [87.3, 101.6, 107.8, 109.6, 116.2, 127.9], "iao_charge": 1.37, "iao_charge_in_the_clean_stack": 1.33}, {"atom": "O263", "bonds_angstrom": {"Al242": 1.704, "Al196": 1.744}, "bond_angles_degrees": [142.6], "iao_charge": -0.94, "iao_charge_in_the_clean_stack": -0.9}], "distances_across_the_defect_angstrom": {"Si179–Si7": 6.19}, "new_bonds_angstrom": {"Al173–O209": 2.1, "Si179–O276": 1.74, "O248–Al249": 2.02}, "broken_bonds_angstrom": {"Al163–O177": 2.58, "Al187–O248": 2.89, "Al201–O263": 2.99, "Al242–O278": 3.33}, "largest_move_of_a_host_atom_angstrom": {"within 5 Å": 2.4, "beyond": 1.19}, "localised_orbitals": [{"eV": 0.73, "spin": "both", "filling": 0.0, "share_on_the_near_atoms": 0.59, "largest_shares": {"Si7": 0.39}}], "included_correction_for_periodic_images_eV": 0.06, "near_atoms_angstrom": {"Si7": [0.43, 0.62, 2.37], "O110": [1.4, 1.57, 1.51], "O159": [-1.54, -2.34, -1.67], "O192": [1.5, 0.1, -2.92], "O135": [3.45, 0.99, -1.17], "O225": [-1.83, 0.89, -3.19], "Si15": [-1.44, 1.65, 3.16], "Si16": [1.5, -1.15, 3.38], "H112": [-2.77, -2.74, 0.54], "Si179": [-0.39, -3.14, -2.47], "Si244": [2.94, 0.82, -2.71], "O239": [0.55, -3.8, -1.42], "O223": [0.34, -2.16, -3.5], "Si8": [2.54, 2.73, 1.94], "Si144": [0.84, -0.77, -4.12], "Si252": [-2.91, -2.05, -2.48], "Si230": [1.67, -4.01, -0.26], "Si128": [-1.74, 2.37, -3.71], "O276": [-1.02, -4.39, -3.5], "O177": [-1.1, 2.42, -5.21], "O156": [-3.28, 2.94, -4.03], "Al242": [0.22, 1.49, -5.93], "O263": [1.91, 1.65, -5.87], "Si133": [-0.81, 4.87, -4.07], "Al249": [-2.32, -3.85, -4.78], "O278": [0.51, 4.63, -4.85], "Al196": [3.39, 1.05, -6.58], "Al163": [-3.29, 3.75, -5.6], "O248": [-2.07, 5.06, -5.14], "O259": [3.16, 3.99, -5.61], "O220": [-2.02, -3.58, -6.49], "Al201": [1.59, 4.61, -6.15], "O247": [-3.49, 2.45, -6.74], "O202": [1.78, -4.57, -6.47], "O122": [1.22, 4.41, -7.86], "O121": [-4.5, 4.66, -6.4], "Al187": [-1.95, -4.84, -7.86], "O226": [-0.43, -4.32, -8.55], "O211": [-2.03, 4.29, -8.52], "O183": [-3.66, -4.55, -8.26]}}, "change of HSE06's formation energy in a cell of twice the area, eV": -0.14, "higher_forms_without_the_electronic_search": {"r²SCAN": [{"eV_higher": 0.36, "net_spin_moment_mu_B": 0, "new_bonds_angstrom": {"Si7–Si8": 2.38, "Si11–O110": 1.66, "Si179–O276": 1.78}, "broken_bonds_angstrom": {"Si7–O110": 3.32, "Si8–Si11": 3.02, "Al163–O177": 2.5, "Al201–O263": 2.98, "Al242–O278": 3.33}}, {"eV_higher": 0.6, "net_spin_moment_mu_B": 0, "broken_bonds_angstrom": {"Al201–O263": 2.9}}]}}, {"charge": "+1", "formation_energy_eV": {"HSE06": 6.42, "HISS": 6.56, "r²SCAN": 6.75}, "in_HSE06": {"net_spin_moment_mu_B": 1, "atoms": [{"atom": "Si179", "bonds_angstrom": {"O239": 1.609, "O159": 1.624, "O223": 1.658}, "bond_angles_degrees": [105.1, 106.3, 114.7], "iao_charge": 1.41, "iao_charge_in_the_clean_stack": 1.84}, {"atom": "Si7", "bonds_angstrom": {"O110": 1.6, "Si15": 2.3, "Si16": 2.303}, "bond_angles_degrees": [112.3, 114.9, 124.4], "iao_charge": 0.84, "iao_charge_in_the_clean_stack": 1.1}], "distances_across_the_defect_angstrom": {"Si179–Si7": 4.29}, "largest_move_of_a_host_atom_angstrom": {"within 5 Å": 0.82, "beyond": 0.24}, "hirshfeld_spins": {"Si179": 0.66}, "hyperfine_couplings_MHz": [{"atom": "Si179", "isotope": "Si-29", "isotropic": -1133.0, "principal_values": [-1247.6, -1075.9, -1075.5]}, {"atom": "O239", "isotope": "O-17", "isotropic": -106.1, "principal_values": [-124.3, -97.8, -96.3]}, {"atom": "O159", "isotope": "O-17", "isotropic": -68.1, "principal_values": [-86.6, -59.2, -58.4]}, {"atom": "O223", "isotope": "O-17", "isotropic": -36.3, "principal_values": [-59.5, -25.2, -24.4]}], "localised_orbitals": [{"eV": -1.33, "spin": "up", "filling": 1.0, "share_on_the_near_atoms": 0.5, "largest_shares": {"Si179": 0.32}}, {"eV": 0.56, "spin": "down", "filling": 0.0, "share_on_the_near_atoms": 0.61, "largest_shares": {"Si7": 0.4}}, {"eV": 0.61, "spin": "up", "filling": 0.0, "share_on_the_near_atoms": 0.59, "largest_shares": {"Si7": 0.39}}], "included_correction_for_periodic_images_eV": -0.05, "near_atoms_angstrom": {"Si179": [-0.26, -1.27, -1.43], "O239": [0.51, -2.18, -0.34], "Si7": [0.55, 0.63, 2.33], "O110": [1.51, 1.63, 1.53], "O159": [-1.82, -1.71, -1.32], "O223": [0.19, -1.53, -3.0], "O192": [1.53, 0.56, -2.99], "Si230": [1.41, -3.52, -0.19], "H112": [-2.65, -2.73, 0.62], "Si15": [-1.28, 1.7, 3.22], "O225": [-1.96, 0.93, -3.19], "O135": [3.5, 1.14, -1.17], "Si16": [1.62, -1.16, 3.32], "Si144": [0.8, -0.44, -4.03], "Si244": [3.05, 1.02, -2.73], "Si252": [-3.0, -1.81, -2.39], "Si8": [2.63, 2.83, 1.91]}}, "change of HSE06's formation energy in a cell of twice the area, eV": 0.02, "higher_forms_without_the_electronic_search": {"HSE06": [{"eV_higher": 0.1, "net_spin_moment_mu_B": 1, "new_bonds_angstrom": {"Si179–O276": 1.79}, "broken_bonds_angstrom": {"Al163–O177": 2.49, "Al201–O263": 2.94, "Al242–O278": 3.3}}], "r²SCAN": [{"eV_higher": 0.08, "net_spin_moment_mu_B": 1, "new_bonds_angstrom": {"Si179–O276": 1.79}, "broken_bonds_angstrom": {"Al163–O177": 2.47, "Al201–O263": 2.95, "Al242–O278": 3.3}}, {"eV_higher": 0.23, "net_spin_moment_mu_B": 1}]}}, {"charge": "0", "formation_energy_eV": {"HSE06": 5.87, "HISS": 6.37, "r²SCAN": 5.98}, "in_HSE06": {"net_spin_moment_mu_B": 0, "atoms": [{"atom": "Si179", "bonds_angstrom": {"O239": 1.604, "O159": 1.634, "O223": 1.685}, "bond_angles_degrees": [99.9, 105.5, 108.3], "iao_charge": 1.43, "iao_charge_in_the_clean_stack": 1.84}, {"atom": "Si7", "bonds_angstrom": {"O110": 1.646, "Si16": 2.452, "Si15": 2.459}, "bond_angles_degrees": [98.8, 99.9, 104.0], "iao_charge": 0.56, "iao_charge_in_the_clean_stack": 1.1}], "distances_across_the_defect_angstrom": {"Si179–Si7": 2.73}, "largest_move_of_a_host_atom_angstrom": {"within 5 Å": 0.24, "beyond": 0.12}, "included_correction_for_periodic_images_eV": 0.0, "near_atoms_angstrom": {"Si179": [-0.22, -1.1, -0.87], "Si7": [0.38, 0.33, 1.38], "O110": [1.46, 1.54, 1.12], "O239": [0.36, -2.41, -0.16], "O159": [-1.81, -1.38, -1.09], "O223": [0.3, -1.09, -2.47], "Si15": [-1.18, 1.46, 2.91], "Si16": [1.49, -1.14, 2.99], "O192": [1.56, 0.93, -3.04], "O225": [-1.96, 1.06, -3.1], "Si144": [0.81, -0.28, -3.79], "O135": [3.5, 1.28, -1.17], "Si230": [1.39, -3.66, -0.19], "H112": [-2.72, -2.87, 0.55], "Si252": [-2.88, -1.66, -2.25], "Si8": [2.52, 2.65, 1.75], "Si244": [3.11, 1.16, -2.73]}}, "change of HSE06's formation energy in a cell of twice the area, eV": 0.01}, {"charge": "−1", "formation_energy_eV": {"HSE06": 7.38, "HISS": 8.13, "r²SCAN": 7.13}, "in_HSE06": {"net_spin_moment_mu_B": 1, "atoms": [{"atom": "Si179", "bonds_angstrom": {"O239": 1.626, "O159": 1.667, "O223": 1.766}, "bond_angles_degrees": [96.8, 99.6, 104.3], "iao_charge": 1.18, "iao_charge_in_the_clean_stack": 1.84}, {"atom": "Si7", "bonds_angstrom": {"O110": 1.674, "Si15": 2.443, "Si16": 2.447}, "bond_angles_degrees": [97.7, 98.6, 101.1], "iao_charge": 0.43, "iao_charge_in_the_clean_stack": 1.1}], "distances_across_the_defect_angstrom": {"Si179–Si7": 2.94}, "largest_move_of_a_host_atom_angstrom": {"within 5 Å": 0.24, "beyond": 0.13}, "hirshfeld_spins": {"Si179": 0.32, "Si7": 0.19, "Si15": 0.07, "O223": 0.05}, "hyperfine_couplings_MHz": [{"atom": "Si179", "isotope": "Si-29", "isotropic": -869.4, "principal_values": [-929.2, -841.9, -837.1]}, {"atom": "Si7", "isotope": "Si-29", "isotropic": -617.3, "principal_values": [-653.9, -605.0, -592.9]}, {"atom": "Si15", "isotope": "Si-29", "isotropic": -103.9, "principal_values": [-116.0, -99.9, -95.8]}, {"atom": "O223", "isotope": "O-17", "isotropic": -52.1, "principal_values": [-68.1, -44.5, -43.7]}], "localised_orbitals": [{"eV": 1.19, "spin": "up", "filling": 1.0, "share_on_the_near_atoms": 0.73, "largest_shares": {"Si7": 0.23, "Si179": 0.22, "Si15": 0.08, "Si16": 0.06}}], "included_correction_for_periodic_images_eV": 0.01, "near_atoms_angstrom": {"Si179": [-0.15, -1.08, -1.07], "Si7": [0.31, 0.33, 1.47], "O110": [1.44, 1.54, 1.2], "O239": [0.37, -2.42, -0.32], "O159": [-1.77, -1.44, -1.21], "O223": [0.27, -1.34, -2.77], "O192": [1.54, 0.79, -3.08], "Si15": [-1.14, 1.52, 3.03], "Si16": [1.48, -1.06, 3.1], "O225": [-1.95, 1.02, -3.15], "O135": [3.49, 1.21, -1.18], "Si230": [1.39, -3.65, -0.17], "H112": [-2.7, -2.81, 0.59], "Si144": [0.8, -0.37, -3.92], "Si252": [-2.87, -1.69, -2.31], "Si8": [2.49, 2.65, 1.81], "Si244": [3.07, 1.11, -2.74]}}, "change of HSE06's formation energy in a cell of twice the area, eV": 0.04, "higher_forms_without_the_electronic_search": {"r²SCAN": [{"eV_higher": 0.8, "net_spin_moment_mu_B": 1}]}}], "to_add_to_HSE06's_formation_energies_eV": {"with O from amorphous SiO₂ that is in equilibrium with the element Si": -4.29}, "charges_tried_and_not_held": {"HSE06": {"−2": "an electron lay in the stack's own empty states, wholly or in part"}, "r²SCAN": {"−2": "an electron lay in the stack's own empty states, wholly or in part"}}, "agreement_of_the_functionals": {"formation_energies_of_one_sign": "4 of 4"}, "run_times": ["r²SCAN relaxation in our DFT code (283 atoms): 108 s on 16 vCPUs (AMD EPYC).", "search of the defect's forms with the learned potential PET-MAD, 2 runs (282 atoms): 328 to 386 s each on 16 vCPUs (AMD EPYC, Intel Xeon).", "r²SCAN single point with a search for lower states in our DFT code (283 atoms): 109 s on 16 vCPUs (AMD EPYC).", "r²SCAN rough single points on the proposed forms in our DFT code, 5 runs (282 atoms): 38 to 165 s each on 16 vCPUs (AMD EPYC 9755, Intel Xeon 6975P-C).", "r²SCAN relaxation in our DFT code, 21 runs (282 to 283 atoms): 12 to 31 s each on one H100.", "relaxations with a learned potential, and not DFT, 8 runs (282 atoms): 6 to 22 s each on one shared H100.", "r²SCAN single point with a search for lower states in our DFT code, 4 runs (282 atoms): 12 to 21 s each on one H100.", "HSE06 relaxation in our DFT code (283 atoms): 501 s on 16 vCPUs (AMD EPYC).", "HSE06 single point with a search for lower states in our DFT code, 8 runs (282 to 283 atoms): 38 to 46 s each on one H100.", "HSE06 relaxation in our DFT code, 10 runs (282 to 565 atoms): 18 to 152 s each on one H100.", "HISS single point with a search for lower states in our DFT code, 4 runs (282 atoms): 52 to 54 s each on one H100.", "HISS single point with a search for lower states in our DFT code (283 atoms): 63 s on one H200.", "TASK single point with a search for lower states in our DFT code, 4 runs (282 atoms): 12 to 15 s each on one H100.", "TASK single point with a search for lower states in our DFT code (283 atoms): 126 s on 16 vCPUs (AMD EPYC).", "HSE06 relaxation in our DFT code (566 atoms): 55 s on one H200."]}